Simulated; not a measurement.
{"formula": "CsBr", "space_group": "Pm-3m", "property": "the gap, split-off energies, and Rashba and valley splittings of an insulator", "method": {"name": "a study of the band edges with spin–orbit coupling, starting from the crystal as relaxed in r²SCAN+rVV10", "program": "dft", "settings": {"functional": "r2SCAN"}, "run_in": "r²SCAN with spin–orbit coupling", "as_run": ["The DFT code calculated the crystal again in r²SCAN with spin–orbit coupling, self-consistently and with no atom moved."], "in_general": "The DFT code finds the band edges self-consistently with spin–orbit coupling, on the ground state's structure. A Rashba or other linear coefficient is half the slope at which the spins' branches part, from where time reversal joins them. In r²SCAN, split-off energies lie typically 5% under the measurements in Carrier and Wei (arXiv:cond-mat/0403409). One giant Rashba splitting matches Sakano's photoemission (arXiv:1205.3005). The gaps are too narrow. The DFT code gives the levels and spins. Our own scripts take their differences and slopes, and take the crystal field out of a split-off energy by Hopfield's model."}, "notes": ["The DFT code calculated the crystal again in r²SCAN with spin–orbit coupling, self-consistently and with no atom moved.", "The crystal has an inversion, which with time reversal keeps every level twofold, so no band's spins are split."], "values": {"band_gap_with_spin–orbit_coupling_in_r²SCAN_in_eV": 5.2, "split-off_energy_of_the_valence_edge_in_r²SCAN_in_eV": 0.552, "spin_splitting_at_the_valence_edge_in_r²SCAN_in_meV": 0, "linear_coefficient_of_the_valence_edge's_spin_splitting_in_r²SCAN_in_eV_Å": 0, "share_of_Rashba's_pattern_in_the_valence_edge's_spins_in_r²SCAN_in_%": 0, "share_of_the_valence_edge's_spins_on_one_axis_in_r²SCAN_in_%": null, "overall_share_of_the_valence_edge's_spins_on_one_axis_in_r²SCAN_in_%": null, "split-off_energy_of_the_conduction_edge_in_r²SCAN_in_eV": null, "spin_splitting_at_the_conduction_edge_in_r²SCAN_in_meV": 0, "linear_coefficient_of_the_conduction_edge's_spin_splitting_in_r²SCAN_in_eV_Å": 0, "share_of_Rashba's_pattern_in_the_conduction_edge's_spins_in_r²SCAN_in_%": 0, "share_of_the_conduction_edge's_spins_on_one_axis_in_r²SCAN_in_%": null, "overall_share_of_the_conduction_edge's_spins_on_one_axis_in_r²SCAN_in_%": null, "valley_splitting_of_the_valence_edge_in_r²SCAN_in_meV": 0}, "structure": {"cell": {"a": 4.261}, "sites": [["Cs", "1a", 0, 0, 0], ["Br", "1b", 0.5, 0.5, 0.5]], "relaxed_in": "r²SCAN+rVV10", "starting_structure": "a measured one from the Crystallography Open Database"}, "notes_on_the_results": {"notes": ["Band gap with the coupling: 5.20 eV, direct, at Γ, against 5.38 eV without it.", "Without the coupling, the valence edge at Γ is a threefold level. With it, the edge there is fourfold, counting spins, and a twofold level lies 552 meV lower, which is the split-off energy.", "Without the coupling, the conduction edge isn't a threefold level that lies clear of the other bands, so it gets no split-off energy."]}, "run_times": {"this_calculation": ["r²SCAN single point, 2 runs (2 atoms): 1 s (108 k-points) and 1 s (500 k-points) on 4 vCPUs.", "r²SCAN single point with band energies, 2 runs (2 atoms, 108 k-points): 1 s (bands at 2 k-points) and 3 s (bands at 48 k-points) on 4 vCPUs.", "r²SCAN+SOC single point with band energies (2 atoms, 108 k-points, with a search for the band edges over many further k-points): 8 s on 4 vCPUs (Intel Xeon).", "Together these used 56 vCPU-seconds."]}}